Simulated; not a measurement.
{"formula": "NaFe2I8", "space_group": "C2/m", "property": "electric field gradients and quadrupole couplings", "method": {"name": "r²SCAN+U+rVV10 (U = 2.5 eV on Fe)", "program": "dft", "known_error": "In our tests on 74 crystals, none a known magnet or with a U, 83 quadrupole couplings lay typically 10% from the measured ones, but small ones can be far off, and in four salts with nearly degenerate d orbitals Fe's Mössbauer splittings were mostly 1.6 to 3 times too large."}, "notes": ["The gradients are for atoms at rest. Vzz is the tensor's principal value of largest size. A coupling is the size of eQVzz/h, for the isotope's tabulated quadrupole moment Q (Stone, IAEA, INDC(NDS)-0833, 2021). A site's number counts its element's sites in the structure's order.", "Spin–orbit coupling is left out, which can move the gradients at and beside I. In our tests it moved some heavy elements' by next to nothing, and Bi's in Bi₂Se₃ by over half.", "The gradients are those of the magnetic state, whose order, uneven filling of the orbitals or slight distortion can give a site a gradient or an asymmetry that the structure's symmetry forbids. Where it makes a site's atoms differ, the largest is given. An NQR line leaves out the hyperfine field of that order, which would split it.", "The remaining notes are on the crystal's structure and ground state.", "r²SCAN+U+rVV10 can choose the wrong magnetic order, or give one to a crystal that really has none."], "caution": "Some of these results are doubtful; see the notes after them.", "values": {"sites": {"Na": {"Vzz_1e21_V_per_m2": 0.34, "asymmetry": 0.7, "isotope": "23Na", "quadrupole_coupling_size_MHz": 0.843, "highest_NQR_line_MHz": 0.455}, "Fe": {"Vzz_1e21_V_per_m2": -1.59, "asymmetry": 0.05}, "I1": {"Vzz_1e21_V_per_m2": -30.4, "asymmetry": 0.3, "Vzz_axis": "along a", "isotope": "127I", "quadrupole_coupling_size_MHz": 506, "highest_NQR_line_MHz": 149}, "I2": {"Vzz_1e21_V_per_m2": -33.5, "asymmetry": 0.11, "Vzz_axis": "at 90° to its shortest bond (to Fe)", "isotope": "127I", "quadrupole_coupling_size_MHz": 557, "highest_NQR_line_MHz": 167}, "I3": {"Vzz_1e21_V_per_m2": 35.8, "asymmetry": 0.21, "Vzz_axis": "towards a neighbouring Fe", "isotope": "127I", "quadrupole_coupling_size_MHz": 596, "highest_NQR_line_MHz": 177}}}, "structure": {"cell": {"a": 15.545, "b": 7.813, "c": 7.136, "beta": 92.81}, "sites": [["Na", "2a", 0, 0, 0], ["Fe", "4i", 0.1679, 0, 0.6226], ["I", "4i", 0.1741, 0, 0.263], ["I", "4i", 0.3223, 0, 0.7607], ["I", "8j", 0.0856, 0.2593, 0.7346]], "relaxed_in": "r²SCAN+U+rVV10 (U = 2.5 eV on Fe)", "starting_structure": "a calculated one from the Alexandria database"}, "ground_state": {"method": "r²SCAN+U+rVV10", "program": "dft", "energy_above_hull_meV_per_atom": 125, "magnetic_order": "antiferromagnetic"}, "notes_on_the_results": {"notes": ["By Löwdin's projections, I1's p orbital along the axis of Vzz holds 1.91 electrons, and the two across it 1.72 each on average; I2's p orbital along the axis of Vzz holds 1.90 electrons, and the two across it 1.70 each on average; I3's p orbital along the axis of Vzz holds 1.65 electrons, and the two across it 1.88 each on average. These counts move charge from anions to cations, so they compare only between sites with like neighbours, and to about 0.03 electron. In our tests such counts followed large changes of a gradient, but not always those of about 10%.", "At Na and Fe, a coarser mesh of k-points may change the gradient by up to a quarter, or by 0.04 × 10²¹ V/m² where it is small.", "The remaining notes are on the crystal's structure and ground state.", "The crystal's relaxation moved far from the starting structure.", "The electrons with a U may settle in several states, and this is the lowest that a search found in this cell.", "The ground state's Fermi level lies about 0.4 eV below a gap of about 0.8 eV, with 2 holes between them for every 22 atoms.", "The crystal comes out as a metal with its U, which suits insulators: a U favours moments, and an order of charges or orbitals that would open a gap can be missed."]}, "run_times": {"this_property": ["r²SCAN+U+rVV10 single point with electric field gradients, 2 runs (22 atoms, spin-polarised): 4.8 min (120 k-points) and 6.9 min (240 k-points) on 16 vCPUs (Intel Xeon).", "r²SCAN+U+rVV10 single point (22 atoms, 144 k-points, spin-polarised): 5.6 min on 16 vCPUs (Intel Xeon).", "Together these used 4.6 vCPU-hours."]}}